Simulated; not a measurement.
{"formula": "LiClO4", "space_group": "Pnma", "property": "relaxed structure and ground state", "method": {"name": "rev-vdW-DF2", "program": "VASP 6.6.1", "in_general": "The crystal is relaxed with density functional theory in VASP, a plane-wave PAW code, using rev-vdW-DF2, a nonlocal van der Waals functional, with spin. DFT starts from a learned potential's guess (PET-MAD or PET-OMat) where that lies near the starting structure, and from the starting structure too where the guess goes far. A few collinear magnetic orders are tried wherever a moment survives, and the relaxation keeps the starting symmetry unless such an order lowers it. All this is at 0 K, for perfectly ordered crystals, without zero-point energy, spin–orbit coupling or a Hubbard U. VASP gives the energies, forces and stresses, and our own optimiser moves the atoms and the cell, with the stress corrected for the finite cutoff."}, "values": {"volume_Å3_per_atom": 11.91, "density_g_per_cm3": 2.47, "formation_energy_eV_per_atom": -0.634, "band_gap_eV": 5.79, "least_direct_gap_eV": 5.84, "magnetic_order": "none"}, "structure": {"cell": {"a": 8.695, "b": 6.792, "c": 4.841}, "sites": [["Li", "4a", 0, 0, 0], ["Cl", "4c", 0.1827, 0.25, 0.4668], ["O", "4c", 0.1319, 0.25, 0.7551], ["O", "4c", 0.3525, 0.25, 0.4536], ["O", "8d", 0.1275, 0.0726, 0.3305]], "relaxed_in": "rev-vdW-DF2", "starting_structure": "a measured one from the Crystallography Open Database", "before_relaxation": {"space_group": "Pnma", "cell": {"a": 8.657, "b": 6.913, "c": 4.832}, "sites": [["Li", "4a", 0, 0, 0], ["Cl", "4c", 0.1826, 0.25, 0.4581], ["O", "4c", 0.129, 0.25, 0.7395], ["O", "4c", 0.3499, 0.25, 0.4533], ["O", "8d", 0.1291, 0.0793, 0.3211]]}}, "measured": ["Measured at an unlisted temperature: a = 8.657 Å, b = 6.913 Å and c = 4.832 Å (Wickleder, Zeitschrift für anorganische und allgemeine Chemie 629, 1466, 2003; COD 1536552). The relaxed volume is 1.1% smaller. In the measured cell, the relaxed fractional coordinates put every atom within 0.08 Å of its measured place."], "notes_on_the_results": {"notes": ["Relaxed LiClO₄: space group Pnma, 24 atoms in the primitive cell, 11.91 Å³ per atom, 2.47 g/cm³", "Neighbours: Li has 6 O (2 at 2.01, 2 at 2.14 and 2 at 2.37 Å) [LiO₆ octahedron, uneven bonds, angles 77 to 103°]. Cl has 4 O (3 at 1.46 and 1 at 1.48 Å). O1 has 1 Cl at 1.46 Å and 2 Li at 2.37 Å. O2 has 1 Cl at 1.48 Å and 2 Li at 2.14 Å. O3 has 1 Cl at 1.46 Å and 1 Li at 2.01 Å. The shortest Li–Li distance is 3.40 Å.", "Formation energy: −0.634 eV per atom, from bcc Li (space group Im-3m), Cl₂ molecules and O₂ molecules.", "Magnetism: no moments survive from a start with parallel spins.", "Band gap (rev-vdW-DF2): 5.79 eV, indirect, from the zone-boundary point k = (0, 0.5, 0) to Γ. The least direct gap is 5.84 eV, at Γ. Here k is in the reciprocal axes of the conventional cell."]}, "run_times": {"this_calculation": ["The learned potential PET-MAD, first guess at the structure, which DFT may not use (24 atoms): 15 s on 4 vCPUs (AMD EPYC).", "VASP, rev-vdW-DF2 single point, 2 runs (24 atoms): 58 s (24 k-points, spin-polarised, light settings) and 67 s (72 k-points) on 32 vCPUs (AMD EPYC).", "The learned potential PET-OMat, finite-difference Hessian to precondition DFT's relaxation (24 atoms): 14 s on 4 vCPUs (AMD EPYC).", "VASP, rev-vdW-DF2 relaxation (24 atoms, 24 k-points, 3 steps): 1.7 min on 32 vCPUs (AMD EPYC).", "VASP, rev-vdW-DF2 single point with band energies (24 atoms, 36 k-points, bands at 85 k-points): 2.4 min on 32 vCPUs (AMD EPYC).", "Together these used 3.3 vCPU-hours."]}}